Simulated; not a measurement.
{"formula": "Na6SeO6", "space_group": "R-3", "property": "spin–orbit splittings at the band edges", "method": {"name": "r²SCAN with spin–orbit coupling", "program": "dft", "known_error": "In our tests on 11 semiconductors with no atom heavier than tellurium, r²SCAN's split-off energies were typically 5% under the measured ones (in Carrier and Wei, arXiv:cond-mat/0403409), while its gaps are usually too narrow, and its spin splittings have had only one test against measurement (Sakano et al., arXiv:1205.3005)."}, "notes": ["The bands, and so the gap, were made self-consistent with spin–orbit coupling, with no atom moved.", "The crystal has an inversion, which with time reversal keeps every level twofold, so no band's spins are split.", "Coordinates of k are in the reciprocal axes of the conventional cell.", "The remaining notes are on the crystal's structure and ground state.", "The gap in r²SCAN is typically 20 to 30% too narrow, by our tests."], "values": {"r²SCAN_gap_without_the_coupling_eV": 1.92, "r²SCAN_gap_with_the_coupling_eV": 1.92, "valence_top_at": "zone-boundary point k = (0.5, 0, 0.5)", "conduction_bottom_at": "Γ", "valence_spin_splitting_meV": 0, "valence_spin_splitting_coefficient_α_eV_Å": 0, "conduction_spin_splitting_meV": 0, "conduction_spin_splitting_coefficient_α_eV_Å": 0}, "structure": {"cell": {"a": 8.834, "c": 7.121}, "sites": [["Na", "18f", 0.0512, 0.2627, 0.6697], ["Se", "3a", 0, 0, 0], ["O", "18f", 0.0431, 0.1883, 0.1514]], "relaxed_in": "r²SCAN", "starting_structure": "a calculated one, made by putting other elements into a structure from the Materials Project or the Crystallography Open Database and relaxing it with the learned potential PET-OMat"}, "ground_state": {"method": "r²SCAN", "program": "dft", "energy_above_hull_meV_per_atom": 40, "magnetic_order": "none"}, "notes_on_the_results": {"notes": ["Without the coupling, the valence edge at the zone-boundary point k = (0.5, 0, 0.5) has three levels within 264 meV. With it, the second pair of levels there lies 143 meV lower than the first, and the third 265 meV lower. The closest fit to one threefold level has a split-off energy of 16 meV. That doesn't count as a value, since unrelated levels can fit so small an energy by chance.", "Without the coupling, the conduction edge isn't a threefold level that lies clear of the other bands, so it gets no split-off energy."]}, "run_times": {"this_property": ["r²SCAN+SOC single point with band energies (13 atoms, 4×4×4 k-mesh, with a search for the band edges over many further k-points): 6 s on 16 vCPUs (Intel Xeon)."]}}